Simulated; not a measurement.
{"formula": "Nb5VW4", "space_group": "P4/mmm", "property": "relaxed structure and formation energy", "method": {"name": "r²SCAN", "program": "our DFT code", "known_error": "On magnetic metals in our tests, it missed measured formation enthalpies by 0.08 eV per atom and volumes by 2% on average. Its competing phases and elements may have used any of our builds. Put on one zero, their energies agreed within 0.13 meV per atom in nine of ten, but about one magnetic run in fifty ended in another state."}, "notes": ["A learned potential took the relaxation's first steps, and DFT finished it. No distortion of lower symmetry was looked for, except any that an order of spins or orbitals brings, so the crystal may be unstable against one.", "The values with spin–orbit coupling rest on a further run, with no atom moved and the spins started along c. All the others leave it out. In our tests on six compounds, our DFT code and VASP differed by 0.01 eV per atom on average in the coupling's effect on the formation energy.", "The hull is built from a list of measured and predicted phases of these elements, in the same method. Most of those were relaxed by a learned potential and then loosely by DFT, which in a few left the potential's cell as it was.", "In our tests the cohesive energies of 22 transition metals missed by 0.4 eV per atom on average, and a compound carries its elements' errors in proportion.", "The states at the Fermi level are averaged over about 0.1 eV.", "A label such as Nb1 counts that element's sites, in the structure's order.", "The formation energy is relative to bcc Nb, bcc V and bcc W.", "Our list of phases has no other structure of this formula, so none was compared.", "r²SCAN can give a metal moments that are too large, or that the real one lacks, and can choose the wrong order."], "structure": {"cell": {"a": 3.227, "c": 16.065}, "sites": [["Nb", "1a", 0, 0, 0], ["Nb", "2g", 0, 0, 0.201], ["Nb", "2g", 0, 0, 0.4005], ["V", "1d", 0.5, 0.5, 0.5], ["W", "2h", 0.5, 0.5, 0.1005], ["W", "2h", 0.5, 0.5, 0.3023]], "relaxed_in": "r²SCAN", "before_relaxation": {"source": "a calculated one from the Alexandria database", "space_group": "P4/mmm", "cell": {"a": 3.235, "c": 16.144}, "sites": [["Nb", "1a", 0, 0, 0], ["Nb", "2g", 0, 0, 0.2016], ["Nb", "2g", 0, 0, 0.4025], ["V", "1d", 0.5, 0.5, 0.5], ["W", "2h", 0.5, 0.5, 0.1009], ["W", "2h", 0.5, 0.5, 0.3033]]}}, "values": {"formation_energy_eV_per_atom": -0.015, "energy_above_hull_meV_per_atom": 46, "cohesive_energy_eV_per_atom": 6.88, "band_gap_eV": 0.0, "states_at_fermi_level_per_eV_per_atom": 0.79, "unenhanced_sommerfeld_coefficient_mJ_per_K2_per_mol_of_atoms": 1.85, "density_g_per_cm3": 12.42, "volume_Å3_per_atom": 16.73, "magnetic_order": "antiferromagnetic", "kind_of_order_is_decided_in_this_method": true, "net_moment_μB_per_formula_unit": 0.0, "formation_energy_with_spin_orbit_eV_per_atom": -0.004, "band_gap_with_spin_orbit_eV": 0.0, "states_at_fermi_level_with_spin_orbit_per_eV_per_atom": 0.79, "dimensions_of_bonding": 3, "is_polar": false, "nearest_neighbours_Å": {"Nb–W": 2.77, "Nb–V": 2.79}, "neighbours": {"Nb1": "8 W at 2.80 Å and 6 Nb at 3.23 Å", "Nb2": "8 W (4 at 2.79 and 4 at 2.80 Å) and 6 Nb (1 at 3.21 and 5 at 3.23 Å)", "Nb3": "4 W at 2.77 Å, 4 V at 2.79 Å and 6 Nb (1 at 3.20, 1 at 3.21 and 4 at 3.23 Å)", "V": "8 Nb at 2.79 Å, 2 W at 3.18 Å and 4 V at 3.23 Å", "W1": "8 Nb (4 at 2.79 and 4 at 2.80 Å) and 6 W (5 at 3.23 and 1 at 3.24 Å)", "W2": "8 Nb (4 at 2.77 and 4 at 2.80 Å), 1 V at 3.18 Å and 5 W (4 at 3.23 and 1 at 3.24 Å)"}, "lowest_mixture_of_other_formulas": [{"formula": "NbW", "space_group": "Fd-3m", "share_of_atoms": 0.733, "formation_energy_eV_per_atom": -0.058, "structure_is_from": "OQMD"}, {"formula": "Nb2V3W", "space_group": "R-3m", "share_of_atoms": 0.2, "formation_energy_eV_per_atom": -0.089, "structure_is_from": "Alexandria"}, {"formula": "Nb", "share_of_atoms": 0.067}], "energy_above_that_mixture_meV_per_atom": 46}, "run_times": {"relaxation_and_ground_state": ["The learned potential PET-OMat, first guess at the structure, which DFT may not use (10 atoms): 7 s on 4 vCPUs (AMD EPYC).", "Our DFT code, r²SCAN single point, 4 runs (10 atoms): from 11 s (256 k-points, light settings) to 46 s (512 k-points, spin-polarised) on 4 vCPUs (Intel Xeon), summing to 1.8 min.", "Our DFT code, r²SCAN single point, 7 runs (spin-polarised): from 19 s (20 atoms, 128 k-points, light settings) to 72 s (40 atoms, 64 k-points, light settings) on 16 vCPUs (Intel Xeon), summing to 3.6 min.", "Our DFT code, r²SCAN relaxation, 5 runs (spin-polarised): from 9 s (10 atoms, 256 k-points, 5 steps) to 42 s (20 atoms, 256 k-points, 4 steps) on 16 vCPUs (Intel Xeon), summing to 1.9 min.", "Our DFT code, r²SCAN single point with band energies (20 atoms, 256 k-points, bands at 85 k-points, spin-polarised): 62 s on 16 vCPUs (Intel Xeon).", "Our DFT code, r²SCAN single point with density of states (20 atoms, 98 k-points, 784-point k-mesh for the density of states, spin-polarised): 56 s on 16 vCPUs (Intel Xeon).", "Our DFT code, r²SCAN+SOC single point with density of states (20 atoms, 98 k-points, 784-point k-mesh for the density of states): 2.9 min on 16 vCPUs (Intel Xeon).", "Together these used 2.9 vCPU-hours."]}}